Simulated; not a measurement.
{"formula": "CeCoGe", "space_group": "P4/nmm", "property": "Bader charges", "method": {"name": "r²SCAN, with Bader's analysis of the density", "program": "our DFT code", "known_error": "In our tests on over 100 crystals, our DFT code's and VASP's mean charges of an element differed by 0.01 e in the median, and by about 0.3 e at most, in perchlorates, where our DFT code's match a calculation with all the electrons."}, "notes": ["A Bader charge is not an oxidation state: in a salt it's usually smaller, and in an alloy it also counts how the atoms share the space.", "Our own script averages the atoms' charges, and gives any maximum of the density on a bond between two like atoms of a non-metal or metalloid to those atoms.", "Electrons between the atoms, as in an electride, count as an atom's unless the density has a maximum there.", "The remaining notes are on the crystal's structure and ground state.", "r²SCAN leaves the 4f electron of trivalent Ce at the Fermi level, which can make an insulator a metal. A partly filled 4f shell has several states in r²SCAN, and a calculation can end in one that is up to 0.1 eV per atom above the lowest. r²SCAN puts the magnetic metals Cr, Fe and Co too low in energy beside many of their compounds, so one that has been made can seem unstable, most of all where that element is among its competing phases.", "r²SCAN can give a metal moments that are too large, or that the real one lacks, and can choose the wrong order."], "caution": "The crystal's structure or ground state is in some doubt; see the notes after the results.", "structure": {"origin_choice": 2, "cell": {"a": 4.211, "c": 6.628}, "sites": [["Ce", "2c", 0.25, 0.25, 0.3051], ["Co", "2a", 0.75, 0.25, 0], ["Ge", "2c", 0.25, 0.25, 0.8113]], "relaxed_in": "r²SCAN", "starting_structure": "a measured one from the Crystallography Open Database"}, "values": {"mean_charges_e": {"Ce": 1.26, "Co": -0.32, "Ge": -0.95}, "mean_basin_volumes_Å3": {"Ce": 22.9, "Co": 13.4, "Ge": 22.4}}, "ground_state": {"method": "r²SCAN", "program": "our DFT code", "energy_above_hull_meV_per_atom": 9, "magnetic_order": "ferrimagnetic"}, "notes_on_the_results": {"notes": ["The remaining notes are on the crystal's structure and ground state.", "Learned potentials relaxed some other structures of this formula and put them higher, and DFT didn't calculate them, so one may still be lower."]}, "run_times": {"this_property": ["Our DFT code, r²SCAN single point with Bader charges (6 atoms, 720 k-points, spin-polarised): 2.3 min on 4 vCPUs (AMD EPYC)."]}}